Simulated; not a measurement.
{"formula": "YRu4B4", "space_group": "I4_1/acd", "property": "Bader charges", "method": {"name": "r²SCAN, with Bader's analysis of the density", "program": "our DFT code", "known_error": "In our tests on over 100 crystals, our DFT code's and VASP's mean charges of an element differed by 0.01 e in the median, and by about 0.3 e at most, in perchlorates, where our DFT code's match a calculation with all the electrons."}, "notes": ["A Bader charge is not an oxidation state: in a salt it's usually smaller, and in an alloy it also counts how the atoms share the space.", "Our own script averages the atoms' charges, and gives any maximum of the density on a bond between two like atoms of a non-metal or metalloid to those atoms.", "Electrons between the atoms, as in an electride, count as an atom's unless the density has a maximum there."], "values": {"mean_charges_e": {"Y": 1.79, "Ru": -0.2, "B": -0.25}, "mean_basin_volumes_Å3": {"Y": 13.2, "Ru": 14.8, "B": 7.9}}, "structure": {"origin_choice": 2, "cell": {"a": 7.447, "c": 14.992}, "sites": [["Y", "8b", 0, 0.25, 0.125], ["Ru", "32g", 0.1153, 0.102, 0.4366], ["B", "32g", 0.1413, 0.0829, 0.2937]], "relaxed_in": "r²SCAN", "starting_structure": "a measured one from the Crystallography Open Database"}, "ground_state": {"method": "r²SCAN", "program": "our DFT code", "energy_above_hull_meV_per_atom": 0, "magnetic_order": "none"}, "run_times": {"this_property": ["Our DFT code, r²SCAN single point with Bader charges (36 atoms, 245 k-points): 67 s on 16 vCPUs (AMD EPYC)."]}}